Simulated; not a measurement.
{"formula": "YMn6Al6", "space_group": "Imm2", "property": "altermagnetism and spin splitting", "method": {"name": "r²SCAN", "program": "dft", "known_error": "Its classing of a given order agreed with a second analysis for all 137 antiferromagnets in our tests, so it is as sure as the calculated order and structure."}, "notes": ["The remaining notes are on the crystal's structure and ground state.", "r²SCAN can give a metal moments that are too large, or that the real one lacks, and can choose the wrong order.", "r²SCAN's large moments on Mn made several metals' volumes over 5% too large in our tests."], "values": {"is_altermagnet": false, "largest_spin_moment_within_a_sphere_μB": 3.14, "best_other_order_less_best_altermagnet_meV_per_magnetic_atom": -28}, "structure": {"cell": {"a": 8.761, "b": 9.01, "c": 5.141}, "sites": [["Y", "2a", 0, 0, 0], ["Mn", "4c", 0.2366, 0, 0.4898], ["Mn", "8e", 0.249, 0.2547, 0.76], ["Al", "4c", 0.3437, 0, 0.9714], ["Al", "4d", 0, 0.1941, 0.5103], ["Al", "4d", 0, 0.3509, 0.027]], "relaxed_in": "r²SCAN", "starting_structure": "a calculated one from the Materials Project"}, "ground_state": {"method": "r²SCAN", "program": "dft", "energy_above_hull_meV_per_atom": 33, "magnetic_order": "antiferromagnetic"}, "notes_on_the_results": {"notes": ["In the calculated order, spins are opposed in all of the Mn1–Mn2 pairs at 2.51 Å and in all of the Mn2–Mn2 pairs at 2.57 Å. An element's sites are numbered as they come in the structure. The real crystal's pattern can be another.", "It isn't an altermagnet, since a translation takes one spin's atoms to the other's, which makes the two spins' bands the same at every k-point. Of the orders that were searched, the best altermagnet lies 28 meV per Mn higher. That compares the best order of each sort on the structure and k-points of the search's rougher runs, and so leaves out what each gains by relaxing.", "The remaining notes are on the crystal's structure and ground state.", "The crystal's relaxation began in space group Immm with 13 atoms in the primitive cell, and didn't keep that symmetry."]}}